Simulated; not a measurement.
{"formula": "BaTiSi3O9", "space_group": "P-6c2", "property": "the elastic constants, and the bulk, shear and Young's moduli", "method": {"name": "small strains, starting from the crystal as relaxed in revTPSS", "program": "VASP 6.6.1", "run_in": "revTPSS", "as_run": ["VASP strained the relaxed crystal, in revTPSS."], "in_general": "The cell is strained slightly along each independent direction, its atoms are relaxed, and the elastic constants are read from the stresses, in the ground state's own method and magnetic order. The moduli are Hill's means for a dense polycrystal at 0 K. They say how a perfect crystal gives at first, and nothing of when it yields or breaks. Our DFT code, VASP or ABINIT gives the forces and stresses, and our own scripts fit the constants to them. Outside our DFT code they also relax the atoms, and they correct VASP's stress for its cutoff."}, "notes": ["VASP strained the relaxed crystal, in revTPSS."], "values": {"bulk_modulus_in_GPa": 112, "shear_modulus_in_GPa": 58, "Young's_modulus_in_GPa": 148}, "structure": {"cell": {"a": 6.673, "c": 9.856}, "sites": [["Ba", "2a", 0, 0, 0], ["Ti", "2c", "1/3", "2/3", 0], ["Si", "6k", 0.4474, 0.0438, 0.25], ["O", "6k", 0.4111, 0.2722, 0.25], ["O", "12l", 0.0973, 0.4198, 0.1128]], "relaxed_in": "revTPSS", "starting_structure": "a measured one from the Crystallography Open Database"}, "notes_on_the_results": {"notes": ["Elastic constants in GPa (atoms relaxed under strains of about 1%, x along a and y in the plane of a and b): C₁₁ = 182, C₁₂ = 63.5, C₁₃ = 78.7, C₃₃ = 210, C₄₄ = 56.2.", "A polycrystal, by Hill's mean: bulk modulus 112 GPa, shear modulus 57.9 GPa, Young's modulus 148 GPa, Poisson's ratio 0.28."]}, "run_times": {"this_calculation": ["The learned potential PET-OMat, finite-difference Hessian to precondition DFT's relaxation, 5 runs (28 atoms): 10 to 16 s each on 4 vCPUs (AMD EPYC), summing to 62 s.", "VASP, revTPSS relaxation in a fixed cell for the elastic constants, 5 runs (28 atoms, 75 k-points): from 5.9 min to 14 min (both of those: 3 steps) on 16 vCPUs (AMD EPYC), summing to 46 min.", "Together these used 12 vCPU-hours."]}}